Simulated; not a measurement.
{"step": "SiH3N(C(CH3)(NCH(CH3)2))(CH(CH3)2)* → iPr-amd* + SiH3*", "abbreviations": {"iPr-amd": "N,N'-diisopropylacetamidinate, C8H17N2"}, "face": "Co(0001)", "about": "Part of a network of reactions for the thermal atomic layer deposition of Co on itself. The slab was cut from the crystal at rev-vdW-DF2's lattice (a = 2.478, c = 4.003 Å), and is 6.0 Å thick, with its lowest 50% of atoms held. It's a magnet in rev-vdW-DF2, with up to 1.7 μB on an atom, and the learned potentials that proposed its structures take no spin. In rev-vdW-DF2's tests of this slab with Cl, CO and an adatom, a finer k-mesh than the energies' moved an energy of adsorption by up to 0.02 eV (1.2%), a wider cell (where the site was the same) by 0.01 eV (0.7%), and more held layers by 0.02 eV (0.9%), where the percentages are of those energies' mean size. r²SCAN+rVV10 makes the clean slab a stronger magnet than rev-vdW-DF2 does (1.80 μB an atom against 1.67), and can stand apart on it: counted from CH₄ and H₂, it puts a C atom 0.67 eV higher, against at most 0.13 on the pure metals without spin.", "method": "Plane-wave PAW DFT in our DFT code. rev-vdW-DF2 made the structures and vibrations, from starts that learned potentials proposed, and r²SCAN+rVV10, optB88-vdW and RPBE are single points on those structures. optB88-vdW is close kin to rev-vdW-DF2, so their agreement shows little, and RPBE has no dispersion, so it binds large fragments too weakly. A star marks what is adsorbed. Each fragment is alone in its cell on a clean face, where a film that grows is crowded and rough. Energies are electronic, with no zero-point energy unless they say so. The slab is Co100, with its lowest 50 atoms held, in a cell of 1.33 nm² by 27.5 Å, with a dipole correction. Its k-mesh is 2×2 shifted for structures and 2×2 shifted for energies, which are extrapolated from a Gaussian smearing of 0.2 eV. Each energy had a search for lower electronic states. rev-vdW-DF2's also tested for a magnet, and the other methods have spin only where it found one. Wavenumbers are with the slab held still, so by the reduced mass the stretch of a bond to one of its atoms is too low, by up to about half where that atom is much the lighter. Reactants and products are each at their lowest found, and apart, from runs that aren't among those timed here. For a metal complex that any cycle doses, a whole silane, H2, O2, O3 and N2O, that is only among the forms in which it lands from the gas. Free molecules and solids were relaxed in rev-vdW-DF2 too, in cells and meshes of their own, and each method has one cutoff for them and the slab. Atoms count as bonded within 1.22 times the sum of their covalent radii plus 0.1 Å, and hollows of different stacking aren't told apart.", "search": "The learned potential PET-MAD began 36 scans and 80 guesses with the bonds half made, and refined the lowest. Another learned potential climbed from 32 copies of the lowest tops. DFT tried 4 of the lowest paths, and a lower one may exist. Moves between sites and conformers are taken to be faster than the step. One calculator jumped between all these structures, which is the likely cause of any warning on its trajectory's energy.", "known_errors": ["Against 15 barriers of small molecules on Ru, Rh, Ir and NiAl, derived from measurements (three are those of functionals that match molecular beams, one of them RPBE), the mean absolute error was 0.41 eV (46% of the mean size) in rev-vdW-DF2, 0.50 (55%) in r²SCAN+rVV10, 0.35 (39%) in optB88-vdW and 0.16 (18%) in RPBE. On average rev-vdW-DF2 put the 7 from the gas 0.56 eV (77%) too low, the 5 splittings on the surface 0.29 eV (31%) too low and the 3 recombinations 0.28 eV (22%) too high. In rev-vdW-DF2, 29 differences between them of over 0.2 eV (0.87 on average) were 58% off, and 86% had the right sign. So rev-vdW-DF2 missed our pass mark (0.2 eV and 25%, with differences under 50% off and 85% right in sign). RPBE met it. Trends between faces are barely tested. No measured case had a halogen, a precursor or a large ligand, or was on Mo or a silicide.", "A random 162 steps were searched again on PET-MAD alone, about three times as hard and from another seed. In rev-vdW-DF2 its top was over 0.1 eV lower (about 14% of a typical barrier) in 24, and that much higher in 11. Only 10 of the lower ones were converged saddles that lead to the products, and those were at most 0.5 eV lower.", "As a test of the program alone, VASP made r²SCAN+rVV10 single points on the same structures for 1099 steps of smaller fragments without spin. Its barriers differed from our DFT code's by a mean 0.004 eV (0.6% of their mean size), and by at most 0.03."], "outcome": "On the lowest proposed path DFT couldn't converge this step's saddle, so the barrier is only an estimate, which may be too high or too low. The top is no stationary point: DFT relaxed it with its reacting coordinates held where PET-MAD's path was highest, and with springs on any other bond within the adsorbate that was about to part. Its distances from the slab were held too, as a first relaxation slid away from that point or was otherwise unsound. ", "reaction_energy_eV": {"rev-vdW-DF2": -2.25, "r²SCAN+rVV10": -2.35, "optB88-vdW": -1.94, "RPBE": -0.82, "range": "1.53 eV, 83% of their mean size (0.41 eV without RPBE)", "signs": "agree"}, "in_rev-vdW-DF2": {"apart": {"SiH3N(C(CH3)(NCH(CH3)2))(CH(CH3)2)*": "no bond to the slab", "iPr-amd*": "N to 2 Co; H to 1 Co; N to 1 Co", "SiH3*": "Si to 3 Co; H to 1 Co (×2)"}, "at_the_top": {"bonds_to_the_slab_Å": "none, and the nearest contact is 1.91 Å", "own_bonds_Å": {"C1–C5": 1.52, "C5–N6": 1.29, "N6–C7": 1.46, "C7–C9": 1.53, "C7–C13": 1.52, "C5–N17": 1.4, "N17–Si18": 1.75, "Si18–H19": 1.48, "Si18–H20": 1.49, "Si18–H21": 1.49, "N17–C22": 1.49, "C22–C24": 1.53, "C22–C28": 1.52}, "bader_charge_e": -0.05, "bader_charges_e": {"C1": 0.01, "C5": 1.02, "N6": -1.11, "C7": 0.37, "C9": 0.01, "C13": 0.02, "N17": -1.44, "Si18": 2.76, "C22": 0.32, "C24": 0.01, "C28": -0.1}, "work_function_eV": {"clean": 5.22, "with_it": 4.05}, "moment_of_the_cell_μB": {"clean": 165.6, "with_it": 165.3}, "largest_move_of_a_slab_atom_Å": 0.09}}, "notes": ["SiH3N(C(CH3)(NCH(CH3)2))(CH(CH3)2)* is taken as it lands from the gas, with no full bond from its Si to the slab. A form with one may be much lower, and may be the one in which it lands on another face.", "Whatever has over nine atoms other than H is in a wider cell than the rest. Each energy is taken against its own cell's clean slab.", "Past the top further bonds part, to give iPr-amd* + SiH* + 2 H*, so the path doesn't end at the equation's products, and any backward rate follows only from detailed balance.", "In RPBE the reactant lies above the free molecule at this structure, so that method's rates here mean little."], "doubts": ["Some of these results are doubtful; see the notes after them."], "notes_on_the_results": {"doubts": ["On PET-MAD the molecule broke as it landed in 82 of 112 tries, so it probably also has a faster way to split than this one."]}, "run_times": ["a search for a fragment's poses with the learned potential PET-MAD (131 atoms): 1,827 s on 16 vCPUs (AMD EPYC).", "a search for a step's saddles with the learned potential PET-MAD (131 atoms): 5,090 s on 16 vCPUs (Intel Xeon).", "rev-vdW-DF2 search for a saddle and its ends in our DFT code, with the learned potential PET-MAD choosing the steps (131 atoms): 10,831 s on 16 vCPUs (AMD EPYC).", "rev-vdW-DF2 relaxation of a slab in our DFT code (100 atoms): 225 s on 16 vCPUs (AMD EPYC).", "rev-vdW-DF2 single point on a slab in our DFT code, with a search for lower electronic states, 3 runs (100 to 131 atoms): 280 to 552 s each on 16 vCPUs (AMD EPYC).", "r²SCAN+rVV10 single point on a slab in our DFT code, with a search for lower electronic states, 2 runs (100 to 131 atoms): 720 to 732 s each on 16 vCPUs (AMD EPYC).", "optB88-vdW single point on a slab in our DFT code, with a search for lower electronic states, 2 runs (100 to 131 atoms): 644 to 665 s each on 16 vCPUs (Intel Xeon).", "RPBE single point on a slab in our DFT code, with a search for lower electronic states, 2 runs (100 to 131 atoms): 252 to 481 s each on 16 vCPUs (AMD EPYC).", "searches for saddles and their ends with a learned potential, and not DFT (131 atoms): 14 s on one shared H100.", "rev-vdW-DF2 relaxation of a held top in our DFT code, with the learned potential PET-MAD choosing the steps (131 atoms): 755 s on 16 vCPUs (Intel Xeon).", "rev-vdW-DF2 force constants of an adsorbate by finite differences in our DFT code, 6 runs (131 atoms): 1,981 to 7,194 s each on 16 vCPUs (AMD EPYC, Intel Xeon)."]}